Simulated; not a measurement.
{"formula": "Mn3Ge", "space_group": "P6_3/mmc", "property": "cell", "units": {"volume": "Å³ per atom", "a": "Å", "c": "Å"}, "notes": ["A calculated cell leaves out zero-point and thermal expansion, unless its method names them.", "The starting structure is a calculated one from the Materials Project, with 8 atoms in the primitive cell.", "Real crystals have a little extra Mn on the Ge sites. This is the ideal Mn₃Ge.", "Each ground state has the lowest of a few collinear magnetic orders, which needn't be the real crystal's.", "A method without structure_from relaxed the crystal itself. Its time sums all of its runs on this crystal, with any search of magnetic orders. A method with structure_from starts from that ground state, whose runs its time leaves out, and so does one with relaxed_again_from, which then relaxes the crystal by its own method. Runs on elements and free atoms, which many crystals share, are mostly left out too. Machines differ, so like runs' times can differ severalfold. K-points are counted before symmetry."], "calculated": {"the local density approximation": [{"method": "LDA", "program": "dft", "values": {"volume": 11.11, "a": 5.02, "c": 4.073}, "magnetic_order": "antiferromagnetic", "vCPU_hours": 4.1, "longest_run": "LDA single point (8 atoms, 441 k-points, spin-polarised, light settings): 4.2 min on 4 vCPUs (AMD EPYC)"}], "GGAs": [{"method": "BLYP", "program": "dft", "values": {"volume": 12.76, "a": 5.235, "c": 4.302}, "magnetic_order": "antiferromagnetic", "vCPU_hours": 2.2, "longest_run": "BLYP relaxation (8 atoms, 576 k-points, spin-polarised, 7 steps): 2.1 min on 4 vCPUs (AMD EPYC)"}, {"method": "PBE", "program": "dft", "values": {"volume": 12.14, "a": 5.155, "c": 4.219}, "magnetic_order": "antiferromagnetic", "vCPU_hours": 2.8, "longest_run": "PBE relaxation (16 atoms, 210 k-points, spin-polarised, 8 steps): 2.5 min on 16 vCPUs (AMD EPYC)"}, {"method": "PBEsol", "program": "dft", "values": {"volume": 11.56, "a": 5.08, "c": 4.138}, "magnetic_order": "antiferromagnetic", "vCPU_hours": 2.9, "longest_run": "PBEsol relaxation (8 atoms, 576 k-points, spin-polarised, 6 steps): 2.8 min on 4 vCPUs (Intel Xeon)"}, {"method": "revPBE", "program": "dft", "values": {"volume": 12.44, "a": 5.191, "c": 4.266}, "magnetic_order": "antiferromagnetic", "vCPU_hours": 2.2, "longest_run": "revPBE relaxation (8 atoms, 576 k-points, spin-polarised, 7 steps): 2.3 min on 4 vCPUs (AMD EPYC)"}, {"method": "RPBE", "program": "dft", "values": {"volume": 12.57, "a": 5.205, "c": 4.285}, "magnetic_order": "antiferromagnetic", "vCPU_hours": 2.3, "longest_run": "RPBE relaxation (8 atoms, 576 k-points, spin-polarised, 7 steps): 2.3 min on 4 vCPUs (AMD EPYC)"}], "GGAs with dispersion forces": [{"method": "PBE+D3", "program": "dft", "values": {"volume": 11.77, "a": 5.107, "c": 4.168}, "magnetic_order": "antiferromagnetic", "vCPU_hours": 1.7, "longest_run": "PBE+D3 relaxation (8 atoms, 576 k-points, spin-polarised, 5 steps): 2.1 min on 4 vCPUs (Intel Xeon)"}, {"method": "revPBE+D3", "program": "dft", "values": {"volume": 11.7, "a": 5.096, "c": 4.162}, "magnetic_order": "antiferromagnetic", "vCPU_hours": 1.9, "longest_run": "revPBE+D3 relaxation (8 atoms, 576 k-points, spin-polarised, 5 steps): 2.1 min on 4 vCPUs (Intel Xeon)"}], "meta-GGAs": [{"method": "r²SCAN", "program": "dft", "values": {"volume": 13.66, "a": 5.35, "c": 4.41}, "magnetic_order": "ferrimagnetic", "vCPU_hours": 3.7, "longest_run": "r²SCAN relaxation (16 atoms, 180 k-points, spin-polarised, 9 steps): 2.3 min on 16 vCPUs (AMD EPYC)"}, {"method": "r²SCAN+D3", "program": "dft", "values": {"volume": 13.35, "a": 5.309, "c": 4.376}, "magnetic_order": "ferrimagnetic", "vCPU_hours": 4.3, "longest_run": "r²SCAN+D3 relaxation (16 atoms, 180 k-points, spin-polarised, 6 steps): 2.8 min on 16 vCPUs (AMD EPYC)"}, {"method": "r²SCAN+D4", "program": "dft", "values": {"volume": 13.45, "a": 5.322, "c": 4.387}, "magnetic_order": "ferrimagnetic", "vCPU_hours": 3.5, "longest_run": "r²SCAN+D4 relaxation (8 atoms, 576 k-points, spin-polarised, 10 steps): 3.0 min on 16 vCPUs (AMD EPYC)"}, {"method": "r²SCAN+rVV10", "program": "dft", "values": {"volume": 13.4, "a": 5.315, "c": 4.382}, "magnetic_order": "ferrimagnetic", "vCPU_hours": 7.1, "longest_run": "r²SCAN+rVV10 relaxation (8 atoms, 576 k-points, spin-polarised, 11 steps): 7.7 min on 16 vCPUs (Intel Xeon)"}], "hybrid functionals": [{"method": "B3LYP", "program": "dft", "values": {"volume": 16.44}, "magnetic_order": "ferrimagnetic", "vCPU_hours": 19, "longest_run": "B3LYP relaxation (8 atoms, 150 k-points, spin-polarised, 8 steps): 20 min on 16 vCPUs (AMD EPYC)", "notes_on_the_results": {"notes": ["Its relaxed structure has space group Cmcm."]}}, {"method": "HSE06", "program": "dft", "values": {"volume": 16.27, "a": 5.755, "c": 4.539}, "magnetic_order": "ferrimagnetic", "vCPU_hours": 11, "longest_run": "HSE06 relaxation (8 atoms, 150 k-points, spin-polarised, 6 steps): 9.4 min on 16 vCPUs (AMD EPYC)"}, {"method": "HSE06+D3", "program": "dft", "values": {"volume": 15.39, "a": 5.642, "c": 4.465}, "magnetic_order": "ferrimagnetic", "vCPU_hours": 15, "longest_run": "HSE06+D3 relaxation (8 atoms, 150 k-points, spin-polarised, 6 steps): 9.8 min on 16 vCPUs (AMD EPYC)"}, {"method": "HSEsol", "program": "dft", "values": {"volume": 15.48, "a": 5.656, "c": 4.468}, "magnetic_order": "ferrimagnetic", "vCPU_hours": 16, "longest_run": "HSEsol relaxation (8 atoms, 150 k-points, spin-polarised, 6 steps): 20 min on 16 vCPUs (Intel Xeon)"}, {"method": "PBE0", "program": "dft", "values": {"volume": 16.29, "a": 5.755, "c": 4.544}, "magnetic_order": "ferrimagnetic", "vCPU_hours": 15, "longest_run": "PBE0 relaxation (8 atoms, 150 k-points, spin-polarised, 6 steps): 11 min on 16 vCPUs (AMD EPYC)"}, {"method": "r²SCAN0", "program": "dft", "values": {"volume": 16.62, "a": 5.791, "c": 4.579}, "magnetic_order": "ferrimagnetic", "vCPU_hours": 22, "longest_run": "r²SCAN0 relaxation (8 atoms, 150 k-points, spin-polarised, 8 steps): 24 min on 16 vCPUs (AMD EPYC)"}, {"method": "r²SCANh", "program": "dft", "values": {"volume": 15.5, "a": 5.649, "c": 4.487}, "magnetic_order": "ferrimagnetic", "vCPU_hours": 14, "longest_run": "r²SCANh relaxation (8 atoms, 150 k-points, spin-polarised, 9 steps): 18 min on 16 vCPUs (AMD EPYC)"}]}, "without_a_value": [{"methods": ["PBE+U"], "why": "Our set-up doesn't run it: PBE+U's Hubbard U and elements' energies were fitted to oxides, and don't hold in an alloy."}], "notes_on_the_results": {"notes_on_several_methods": [{"methods": ["r²SCAN", "r²SCAN+D3", "r²SCAN+D4", "r²SCAN+rVV10", "B3LYP", "HSE06", "HSE06+D3", "HSEsol", "PBE0", "r²SCAN0", "r²SCANh"], "note": "Its ground state is ferrimagnetic by opposed spins, unequal in size or number, on sites that are all alike in the starting structure."}]}}